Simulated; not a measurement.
{"formula": "CsNaTl2Br8", "space_group": "I-4", "property": "effective masses", "method": {"name": "r²SCAN+rVV10 without spin–orbit coupling or phonons, as the bare bands' conductivity masses, averaged over each edge's carriers at 300 K", "program": "The DFT code and BoltzTraP2 26.3.1", "known_error": "We have no test on bands as narrow as its holes', whose masses depend strongly on the functional, and whose real carriers often hop as small polarons, while in our tests the electrons' masses of 12 semiconductors were 8% off HSE06's."}, "notes": ["A carrier's mass is the harmonic mean over directions.", "The distance to the next band is the least at one k-point, among the states within 0.1 eV of the edge.", "Spin–orbit coupling on its heavy atoms can change the masses markedly.", "Spin–orbit coupling splits a degenerate valence top, and can make the holes' density-of-states mass lighter.", "The remaining notes are on the crystal's structure and ground state.", "The gap of a halide in r²SCAN+rVV10 is typically 25 to 35% too narrow, by our tests."], "values": {"electron_mass_mₑ": 0.53, "electron_masses_by_direction_mₑ": {"in the ab plane": 0.48, "along c": 0.66}, "electron_density_of_states_mass_mₑ": 0.51, "effective_density_of_conduction_states_at_300_K_per_cm3": 9e+18, "conduction_bottom_at": "Γ", "distance_to_the_next_conduction_band_eV": 0.79, "hole_mass_mₑ": 4.3, "hole_masses_by_direction_mₑ": {"in the ab plane": 3.0, "along c": 36}, "hole_density_of_states_mass_mₑ": 6.9, "effective_density_of_valence_states_at_300_K_per_cm3": 4.6e+20, "valence_top_at": "Γ", "distance_to_the_next_valence_band_eV": 0.0}, "structure": {"cell": {"a": 7.219, "c": 16.51}, "sites": [["Cs", "2a", 0, 0, 0], ["Na", "2c", 0, 0.5, 0.25], ["Tl", "2b", 0, 0, 0.5], ["Tl", "2d", 0, 0.5, 0.75], ["Br", "8g", 0.1565, 0.2433, 0.4059], ["Br", "8g", 0.1809, 0.7584, 0.8273]], "relaxed_in": "r²SCAN+rVV10", "starting_structure": "a calculated one from the Alexandria database"}, "ground_state": {"method": "r²SCAN+rVV10", "program": "dft", "energy_above_hull_meV_per_atom": 47, "magnetic_order": "none"}, "notes_on_the_results": {"notes": ["Two bands meet at the valence top, to within 5 meV."]}, "run_times": {"this_property": ["r²SCAN+rVV10 single point with band energies, 5 runs (12 atoms, 32 k-points): from 8 s (bands at 105 k-points) to 18 s (bands at 320 k-points) on 16 vCPUs, summing to 66 s.", "r²SCAN+rVV10 single point with band energies (12 atoms, 32 k-points, bands at 3 k-points): 17 s on 4 vCPUs (Intel Xeon).", "BoltzTraP2, band interpolation and Boltzmann transport (12 atoms, 8 bands, 247 irreducible k-points): 11 s on 4 vCPUs (AMD EPYC).", "Together these used 19 vCPU-minutes."]}}